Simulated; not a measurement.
{"formula": "MgTiIrGa", "space_group": "F-43m", "property": "band gap under pressure", "method": {"name": "r²SCAN, from cells of slightly less and more volume with the shape and atoms relaxed, at 0 K", "program": "dft", "known_error": "In our tests of r²SCAN on nine mostly stiff crystals without moments, the gap's dE/d ln V was on average 1.0 eV from the measured one and its dE/dP 7 meV per GPa, though a soft crystal's error per GPa can be many times that."}, "notes": ["The slopes leave out spin–orbit coupling, which can change them.", "The remaining notes are on the crystal's structure and ground state.", "In an intermetallic compound, boride, carbide or silicide of a transition metal, the gap in r²SCAN can be too wide as well as too narrow."], "caution": "Some of these results are doubtful; see the notes after them.", "values": {"gap_slope_with_pressure_meV_per_GPa": 5.6, "gap_slope_with_log_volume_eV": -0.91, "least_direct_gap_slope_with_log_volume_eV": -2.12, "hydrostatic_bulk_modulus_GPa": 162}, "structure": {"cell": {"a": 6.202}, "sites": [["Mg", "4a", 0, 0, 0], ["Ti", "4c", 0.25, 0.25, 0.25], ["Ir", "4b", 0.5, 0.5, 0.5], ["Ga", "4d", 0.75, 0.75, 0.75]], "relaxed_in": "r²SCAN", "starting_structure": "a calculated one from the Open Quantum Materials Database"}, "ground_state": {"method": "r²SCAN", "program": "dft", "energy_above_hull_meV_per_atom": 18, "band_gap_eV": 1.24, "band_gap_with_spin_orbit_eV": 1.16, "magnetic_order": "none"}, "notes_on_the_results": {"notes": ["With 2% less and more volume (steps of 0.02 in ln V), and the shape and atoms relaxed, the pressure changes by +3.38 and −3.09 GPa, which is a bulk modulus of 162 GPa.", "The r²SCAN gap changes by +16 meV when squeezed and by −20 meV when stretched, so dE/d ln V is −0.91 eV and dE/dP is 5.6 meV per GPa.", "The least direct gap changes by +43 meV when squeezed and by −42 meV when stretched, so its dE/d ln V is −2.12 eV and its dE/dP is 13.1 meV per GPa.", "A slope of under 1 eV in the volume is within the method's error, so even its sign is unsure."]}, "run_times": {"this_property": ["r²SCAN relaxation in a fixed cell, 3 runs (4 atoms, 9×9×9 k-mesh, 1 step): 8 to 9 s each on 4 vCPUs (AMD EPYC), summing to 26 s.", "r²SCAN single point with band energies, 3 runs (4 atoms, bands at 35 k-points): from 7 s (6×6×6 k-mesh) to 7 s (5×5×5 k-mesh) on 4 vCPUs (AMD EPYC), summing to 21 s.", "Together these used 3.1 vCPU-minutes."]}}